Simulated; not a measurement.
{"formula": "La2Cu2Sn", "space_group": "Cmmm", "property": "electric field gradients and quadrupole couplings", "method": {"name": "r²SCAN", "program": "dft", "known_error": "In our tests on 74 crystals, 83 quadrupole couplings of various elements lay typically 10% from the measured ones, and within 25% four times in five, though small ones can be far off."}, "notes": ["The gradients are for atoms at rest. Vzz is the tensor's principal value of largest size. A coupling is the size of eQVzz/h, for the isotope's tabulated quadrupole moment Q (Stone, IAEA, INDC(NDS)-0833, 2021).", "Spin–orbit coupling is left out, which can move the gradients at and beside Sn. In our tests it moved some heavy elements' by next to nothing, and Bi's in Bi₂Se₃ by over half."], "caution": "Some of these results are doubtful; see the notes after them.", "values": {"sites": {"La": {"Vzz_1e21_V_per_m2": 5.03, "asymmetry": 0.41, "isotope": "139La", "quadrupole_coupling_size_MHz": 25.1, "highest_NQR_line_MHz": 5.28}, "Cu": {"Vzz_1e21_V_per_m2": 6.36, "asymmetry": 0.45, "Vzz_axis": "along c", "isotope": "63Cu", "quadrupole_coupling_size_MHz": 33.8, "highest_NQR_line_MHz": 17.5}, "Sn": {"Vzz_1e21_V_per_m2": 13.9, "asymmetry": 0.75}}}, "structure": {"cell": {"a": 4.455, "b": 14.113, "c": 3.863}, "sites": [["La", "4i", 0, 0.1286, 0], ["Cu", "4j", 0, 0.2959, 0.5], ["Sn", "2c", 0.5, 0, 0.5]], "relaxed_in": "r²SCAN", "starting_structure": "a calculated one from the Alexandria database"}, "ground_state": {"method": "r²SCAN", "program": "dft", "energy_above_hull_meV_per_atom": 53, "magnetic_order": "none"}, "notes_on_the_results": {"notes": ["By Löwdin's projections, Cu's d orbitals hold 9.70 electrons, and dxy + dx²−y² − (dxz + dyz)/2 − dz² is +0.01, with z along the axis of Vzz. These counts move charge from anions to cations, so they compare only between sites with like neighbours, and to about 0.03 electron. A positive imbalance makes Vzz more positive, but uneven p orbitals, which aren't counted, often outweigh it.", "At La and Sn, a coarser mesh of k-points may change the gradient by up to a quarter, or by 0.04 × 10²¹ V/m² where it is small."]}, "run_times": {"this_property": ["r²SCAN single point with electric field gradients (5 atoms, 3,234 k-points): 16 s on 16 vCPUs (AMD EPYC).", "r²SCAN single point with electric field gradients (5 atoms, 1,500 k-points): 32 s on 4 vCPUs (AMD EPYC).", "r²SCAN single point (5 atoms, 756 k-points): 25 s on 4 vCPUs (AMD EPYC).", "Together these used 8.1 vCPU-minutes."]}}